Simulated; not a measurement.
{"formula": "La2AgAuGe2", "space_group": "P-6m2", "property": "band gap", "method": {"name": "HSE06, without phonons or spin–orbit coupling, but for the values that name the coupling", "program": "dft", "known_error": "In our tests HSE06 closed several narrow gaps, of up to 0.3 eV, and an optical one of 0.75 eV. A zero can also be false where the real crystal has a lower symmetry."}, "values": {"band_gap_eV": 0.0, "band_gap_with_spin_orbit_eV": 0.0}, "structure": {"cell": {"a": 4.513, "c": 8.194}, "sites": [["La", "2g", 0, 0, 0.251], ["Ag", "1c", "1/3", "2/3", 0], ["Au", "1f", "2/3", "1/3", 0.5], ["Ge", "1d", "1/3", "2/3", 0.5], ["Ge", "1e", "2/3", "1/3", 0]], "relaxed_in": "r²SCAN", "starting_structure": "a calculated one from the Open Quantum Materials Database"}, "ground_state": {"method": "r²SCAN", "program": "dft", "energy_above_hull_meV_per_atom": 6, "band_gap_eV": 0.0, "band_gap_with_spin_orbit_eV": 0.0, "magnetic_order": "none"}, "notes_on_the_results": {"notes": ["When HSE06 is made self-consistent with spin–orbit coupling, any gap is still under 0.05 eV."]}, "run_times": {"this_property": ["HSE06 single point with band energies (6 atoms, 144 k-points, bands at 5 k-points): 32 s on 16 vCPUs (AMD EPYC).", "HSE06+SOC single point (6 atoms, 144 k-points): 2.1 min on 16 vCPUs (AMD EPYC).", "Together these used 43 vCPU-minutes."]}}